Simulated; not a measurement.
{"formula": "CsTlCeF6", "space_group": "P312", "property": "relaxed structure and formation energy", "method": {"name": "r²SCAN", "program": "our DFT code", "known_error": "On oxides and halides in our tests, it missed measured formation enthalpies by 0.07 eV per atom and volumes by 1% on average. Its competing phases and elements may have used any of our builds. Put on one zero, their energies agreed within 0.13 meV per atom in nine of ten, but about one magnetic run in fifty ended in another state."}, "notes": ["A learned potential took the relaxation's first steps, and DFT finished it. No distortion of lower symmetry was looked for, except any that an order of spins or orbitals brings, so the crystal may be unstable against one.", "The values with spin–orbit coupling rest on a further run, with no atom moved. All the others leave it out. In our tests on six compounds, our DFT code and VASP differed by 0.01 eV per atom on average in the coupling's effect on the formation energy.", "The hull is built from a list of measured and predicted phases of these elements, in the same method. Most of those were relaxed by a learned potential and then loosely by DFT, which in a few left the potential's cell as it was.", "Without spin–orbit coupling, which lowers free atoms of Tl, Pb, Bi and Po, the cohesive energy is too high.", "The formation energy is relative to bcc Cs, hcp Tl, fcc Ce and F₂ molecules.", "Our list of phases has no other structure of this formula, so none was compared.", "Without spin–orbit coupling, the gap in r²SCAN of a halide of Tl or Pb is typically about 10% too narrow."], "structure": {"cell": {"a": 6.857, "c": 5.517}, "sites": [["Cs", "1a", 0, 0, 0], ["Tl", "1d", "1/3", "2/3", 0.5], ["Ce", "1f", "2/3", "1/3", 0.5], ["F", "6l", 0.4035, 0.0626, 0.7113]], "relaxed_in": "r²SCAN", "before_relaxation": {"source": "a calculated one from the Alexandria database", "space_group": "P312", "cell": {"a": 6.946, "c": 5.443}, "sites": [["Cs", "1a", 0, 0, 0], ["Tl", "1d", "1/3", "2/3", 0.5], ["Ce", "1f", "2/3", "1/3", 0.5], ["F", "6l", 0.4042, 0.0638, 0.7141]]}}, "values": {"formation_energy_eV_per_atom": -3.306, "energy_above_hull_meV_per_atom": 64, "cohesive_energy_eV_per_atom": 4.64, "band_gap_eV": 2.37, "gap_is_direct": true, "least_direct_gap_eV": 2.37, "density_g_per_cm3": 4.37, "volume_Å3_per_atom": 24.96, "magnetic_order": "none", "formation_energy_with_spin_orbit_eV_per_atom": -3.286, "band_gap_with_spin_orbit_eV": 2.29, "least_direct_gap_with_spin_orbit_eV": 2.29, "dimensions_of_bonding": 3, "is_polar": false, "nearest_neighbours_Å": {"Ce–F": 2.17, "Tl–F": 2.77, "Cs–F": 3.03}, "neighbours": {"Cs": "6 F at 3.03 Å [CsF₆ octahedron, angles 76 to 96°]", "Tl": "6 F at 2.77 Å", "Ce": "6 F at 2.17 Å [CeF₆ octahedron, angles 84 to 94°]", "F": "1 Ce at 2.17 Å, 1 Tl at 2.77 Å and 1 Cs at 3.03 Å"}, "shortest_distances_of_other_pairs_Å": {"Tl–Ce": 3.96}, "lowest_mixture_of_other_formulas": [{"formula": "CsCeF5", "space_group": "P2_1/c", "share_of_atoms": 0.778, "formation_energy_eV_per_atom": -3.795, "structure_is_from": "the Materials Project"}, {"formula": "TlF", "space_group": "Pbcm", "share_of_atoms": 0.222, "formation_energy_eV_per_atom": -1.882, "structure_is_from": "the Materials Project"}], "energy_above_that_mixture_meV_per_atom": 64}, "notes_on_the_results": {"notes": ["Through its 6 F, Tl shares edges with 3 Ce. Through its 6 F, Ce shares edges with 3 Tl. That count leaves out Cs.", "No moments survive from a start with parallel spins.", "The band gap is direct, at a point near k = (0.33, 0.33, 0.46). The conduction bands are as low at A, to within 0.01 eV. Here k is in the reciprocal axes of the conventional cell."]}, "run_times": {"relaxation_and_ground_state": ["The learned potential PET-MAD, first guess at the structure, which DFT may not use (9 atoms): 12 s on 4 vCPUs (Intel Xeon).", "Our DFT code, r²SCAN single point, 2 runs (9 atoms): 10 s (36 k-points) and 16 s (4×4×4 k-mesh, spin-polarised) on 4 vCPUs (Intel Xeon).", "Our DFT code, r²SCAN relaxation, 2 runs (9 atoms, 4×4×4 k-mesh): 22 s (2 steps) and 38 s (7 steps) on 4 vCPUs (Intel Xeon).", "Our DFT code, r²SCAN relaxation (9 atoms, 252 k-points, 2 steps): 13 s on 16 vCPUs (Intel Xeon).", "Our DFT code, r²SCAN single point with band energies, 2 runs (9 atoms, 4×4×4 k-mesh): 21 s (bands at 10 k-points) and 23 s (bands at 46 k-points) on 4 vCPUs (Intel Xeon).", "Our DFT code, r²SCAN+SOC single point with band energies (9 atoms, 36 k-points, bands at 9 k-points): 40 s on 4 vCPUs (Intel Xeon).", "Together these used 16 vCPU-minutes."]}}